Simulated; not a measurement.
{"property": "formation energy and charge levels of a defect in a 2D semiconductor or insulator", "host": "monolayer WS₂ (2H) under 4% biaxial tension", "formula": "WS2", "defect": "a vacancy on a site of S", "symbol": "v_S", "series": ["Atoms on a site of S, in monolayer WS₂ under 4% biaxial tension, with what is put in changing", "v_S in monolayer WS₂, with the biaxial strain changing"], "method": "Plane-wave PAW DFT in our DFT code, on a free-standing monolayer that repeats only in its plane, with no symmetry and no vibrations. r²SCAN+rVV10 made 62 rough relaxations in a cell of 48 sites at one k-point, from different sites, remade bonds, random moves and net spins, and from the lowest neutral shapes among 120 relaxations in the learned potential PET-MAD and in another. r²SCAN+rVV10 relaxed the lowest few at each charge in the main cell of 108 sites at Γ, and HSE06, which has no dispersion here, relaxed the lowest few of those, and each charge's shape at the next. r²SCAN+rVV10 also tried HSE06's lowest. rev-vdW-DF2 relaxed only r²SCAN+rVV10's lowest, or failing that HSE06's. Each of these three functionals has its own lattice, which is strained and held. Forces were brought under 0.025 eV/Å. The charges from −2 to +2 were tried. The screened hybrid is a single point on HSE06's structure. It is r²SCAN with a share of exact exchange that follows the sheet's calculated screening, from 6% at short range to 100% at long range. Spin–orbit coupling is only in the values that name it, which are single points with any moment along the normal. Each listed charge's lowest state in the main cell was tested by our DFT code's search for lower electronic states. A charged cell is corrected to a lone defect by our own form of the dielectric-slab correction (after Komsa and others, Phys. Rev. X 4, 031044), with r²SCAN+rVV10's static polarisabilities and the far atoms' potentials.", "lab_check_and_known_error": "This kind missed its lab check for levels, sites and ionisation energies, and passed it for the type of doping. The levels were measured by tunnelling in Mo and W dichalcogenides on substrates, while these sheets are free, and are themselves uncertain by 0.1 to 0.35 eV. With spin–orbit shifts added, HSE06's one-electron levels missed 21 measured depths by 0.30 eV on average (14% of the gap, against a mark of 10%), mostly by being shallower, and ordered 87% of clearly different pairs rightly. Its charge transition levels missed 12 by 0.29 eV (15%), the screened hybrid's by 0.27 (14%), and both ordered only 55% rightly. HSE06 had the measured type of doping in 24 of 26 cases, and the site, shape or spin in 10 of 14, some of them measured on thicker crystals, and two hosts' ionisation energies missed by 3% on average. Before doubtful measurements were set aside those were 25 of 29, 10 of 15 and, for three hosts, 6%. No formation energy was checked against a measurement. In r²SCAN+rVV10, and mostly in Mo and W dichalcogenides, a cell about twice as large moved formation energies and levels by 0.02 eV on average (under 1% of the mean energy or gap), though a shallow carrier's can move by 0.2. In that functional VASP repeated 49 formation energies to 0.02 eV on average (0.7% of their mean size), and 99 levels to under 0.01 eV (0.3% of the gap). In 59 cases from across this kind, a search with three times the starts found an HSE06 state that was over 0.1 eV lower (4% of a typical gap) at 10 of 195 charges, by up to 0.85 eV, though at none in a Mo or W dichalcogenide.", "definitions": "A defect counts as named while its guests stay near their sites and no other atom leaves its own by most of a bond. Other defects of the same atoms, such as swaps, weren't searched in full. Charge transition levels are thermodynamic, between the lowest shapes and spins found at each charge, and include the weakly screened energy of charging a sheet in vacuum. Of the band gaps, only the screened hybrid's and G₀W₀'s have that energy too, so a level just beyond another method's edge (a negative depth) can be inside a free sheet's gap. The screened hybrid's depths can be a few tenths of an eV too large, as its gap is mostly wider than G₀W₀'s and lacks spin–orbit coupling. A substrate or a dielectric would narrow the gap, and make donors and acceptors shallower. A carrier spreads over the cell if its mean weight on the outer half of the atoms is over 60% of that on all. A charge that is only such a carrier isn't counted, and a method that doesn't hold a charge has no value for its levels. A defect that is positive at mid-gap acts as a donor, and one that is negative as an acceptor, while a neutral one may still be a deep trap. There two charges are given where a level lies within 0.1 eV, and a neutral defect's spread carrier counts as given up. The screening length is 2π times the in-plane polarisability. One-electron levels are Kohn–Sham eigenvalues above that method's valence band, aligned by the far atoms with no charge correction. They're among the ten bands on either side of the last filled one, less those that spread over the cell. Without spin or spin–orbit coupling each holds two electrons. HSE06's solid reservoirs have r²SCAN+rVV10's cells, which are scaled to its own minimum unless they hold layers, chains or molecules. In a limit that is rich in one of the host's elements, the monolayer sets the other's, and no further compound is considered. A method in which the monolayer is unstable against its elements has no such limits. Heights count from the bent sheet, and nearest atoms are in Å from the defect's middle, with z along the normal. Moments are Hirshfeld's. A small v is a vacancy.", "notes": ["In r²SCAN+rVV10 the level to the charge +2 lies well inside the valence band, and isn't listed.", "At the charge +1, r²SCAN+rVV10 didn't hold a further hole at the defect.", "In HSE06 the level to the charge -2 lies well inside the conduction band, and isn't listed."], "host_values": {"lattice_constants_Å": {"HSE06": [3.285], "r²SCAN+rVV10": [3.297], "rev-vdW-DF2": [3.3]}, "bonds_in_HSE06_Å": {"W–S": [2.43]}, "band_gap_eV": {"HSE06": 1.38, "screened hybrid": 1.91, "r²SCAN+rVV10": 1.02, "rev-vdW-DF2": 1.01, "r²SCAN+rVV10 with spin–orbit coupling": 0.99}, "valence_band_from_the_vacuum_eV": {"HSE06": -5.89, "screened hybrid": -6.17, "r²SCAN+rVV10": -5.69, "rev-vdW-DF2": -5.74, "r²SCAN+rVV10 with spin–orbit coupling": -5.67}, "static_screening_length_in_r²SCAN+rVV10_Å": 41.2, "formation_energy_eV_per_formula_unit": {"HSE06": -2.58, "r²SCAN+rVV10": -2.39, "rev-vdW-DF2": -2.34}}, "formation_energy_when_neutral_eV": {"from α-S": {"HSE06": 3.7, "r²SCAN+rVV10": 3.73, "rev-vdW-DF2": 3.53}, "W-rich": {"HSE06": 2.41, "r²SCAN+rVV10": 2.53, "rev-vdW-DF2": 2.36}, "S-rich": {"HSE06": 3.7, "r²SCAN+rVV10": 3.73, "rev-vdW-DF2": 3.53}}, "charge_with_the_Fermi_level_at_mid_gap": {"HSE06": "0", "screened hybrid": "0", "r²SCAN+rVV10": "0", "rev-vdW-DF2": "0"}, "charges_stable_within_the_gap": {"HSE06": [0], "screened hybrid": [0, -1]}, "charge_transition_levels": [{"transition": "(0/-1)", "from_the_vacuum_eV": {"HSE06": -4.48, "screened hybrid": -4.49, "r²SCAN+rVV10": -4.48, "rev-vdW-DF2": -4.47, "r²SCAN+rVV10 with spin–orbit coupling": -4.47}, "above_the_valence_band_eV": {"HSE06": 1.41, "screened hybrid": 1.67, "r²SCAN+rVV10": 1.21, "rev-vdW-DF2": 1.27, "r²SCAN+rVV10 with spin–orbit coupling": 1.2}, "below_the_conduction_band_eV": {"HSE06": -0.03, "screened hybrid": 0.23, "r²SCAN+rVV10": -0.19, "rev-vdW-DF2": -0.26, "r²SCAN+rVV10 with spin–orbit coupling": -0.21}}], "agreement_of_the_methods": "HSE06, r²SCAN+rVV10 and rev-vdW-DF2 agree on the sign of the formation energy from the elements, and span 0.20 eV, or 5% of the largest. HSE06, screened hybrid, r²SCAN+rVV10 and rev-vdW-DF2 agree on its charge at mid-gap. From the vacuum, the 4 functionals' (0/-1) levels span 0.02 eV, or 1% of HSE06's gap.", "states": [{"charge": 0, "method": "HSE06", "net_spin_μB": 0, "structure": "A site of S is empty, and around it W–W is 3.18 Å, against 3.29 Å in the perfect sheet.", "one_electron_levels_in_the_gap_eV": {"HSE06": [], "r²SCAN+rVV10 with spin–orbit coupling": ["0.90 (×2): empty"]}, "nearest_atoms": ["W 0.00 -1.84 -0.07", "W -1.59 0.92 -0.06", "W 1.59 0.92 -0.06", "S 0.00 0.00 -1.60", "S -1.60 2.78 1.48", "S 1.61 -2.77 1.48", "S 1.60 2.78 1.48", "S -3.21 0.00 1.48", "S -1.61 -2.77 1.48", "S 3.21 0.00 1.48"]}, {"charge": -1, "method": "HSE06", "net_spin_μB": 1, "structure": "A site of S is empty, and around it W–W is 3.20 (×2) and 3.34 Å, against 3.29 Å in the perfect sheet.", "largest_moments_μB": ["W 0.58", "W 0.58", "W -0.27", "W -0.07"], "one_electron_levels_in_the_gap_eV": {"HSE06": ["0.66: up, filled, 72% on W, 28% on S"], "r²SCAN+rVV10 with spin–orbit coupling": ["0.73: filled"]}, "charge_correction_eV": 0.72, "nearest_atoms": ["W 0.00 -1.83 -0.06", "W 1.67 0.91 -0.11", "W -1.67 0.91 -0.11", "S 0.00 0.02 -1.59", "S 1.61 -2.76 1.48", "S -1.61 -2.76 1.48", "S 1.62 2.76 1.46", "S -1.62 2.76 1.46", "S 3.24 -0.01 1.48", "S -3.24 -0.01 1.48"]}], "run_times": ["r²SCAN+rVV10 single point in our DFT code (48 atoms): 14 s on 4 vCPUs (AMD EPYC).", "r²SCAN+rVV10 rough relaxations of the search, up to eight in turn, in our DFT code, 17 runs (47 atoms): 16 to 1,196 s each on 4 vCPUs (AMD EPYC, Intel Xeon).", "relaxations with a learned potential, and not DFT (47 atoms): 8 s on one shared H100.", "relaxations with the learned potential PET-MAD, and not DFT (47 atoms): 57 s on 16 vCPUs (Intel Xeon).", "r²SCAN+rVV10 single point in our DFT code, 4 runs (107 to 108 atoms): 31 to 62 s each on 16 vCPUs (AMD EPYC, Intel Xeon).", "r²SCAN+rVV10 relaxation in our DFT code, 10 runs (107 atoms): 38 to 516 s each on 16 vCPUs (AMD EPYC, Intel Xeon, Intel Xeon 6975P-C, Intel Xeon Platinum 8488C).", "HSE06 single point in our DFT code (108 atoms): 100 s on 16 vCPUs (AMD EPYC).", "HSE06 relaxation in our DFT code, 2 runs (107 atoms): 98 to 484 s each on 16 vCPUs (AMD EPYC, AMD EPYC 9755).", "HSE06 relaxation in our DFT code, 4 runs (107 atoms): 15 to 22 s each on one H100.", "HSE06 search for a lower electronic state in our DFT code, 4 runs (107 atoms): 33 to 92 s each on one H100.", "r²SCAN+rVV10 search for a lower electronic state in our DFT code, 2 runs (107 atoms): 275 to 297 s each on 16 vCPUs (AMD EPYC, Intel Xeon).", "screened hybrid single point in our DFT code (108 atoms): 735 s on 16 vCPUs (AMD EPYC).", "screened hybrid single point with a search for a lower electronic state in our DFT code, 3 runs (107 atoms): 31 to 95 s each on one H100.", "rev-vdW-DF2 single point in our DFT code (108 atoms): 43 s on 16 vCPUs (Intel Xeon).", "rev-vdW-DF2 relaxation with a search for a lower electronic state in our DFT code, 3 runs (107 atoms): 44 to 183 s each on 16 vCPUs (AMD EPYC, Intel Xeon).", "r²SCAN+rVV10 spin–orbit single point in our DFT code (108 atoms): 14 s on one H100.", "r²SCAN+rVV10 spin–orbit single point with a search for a lower electronic state in our DFT code, 2 runs (107 atoms): 15 to 32 s each on one H100."]}